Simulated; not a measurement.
{"formula": "TiCrMn", "space_group": "Imma", "property": "plasma frequency and Fermi velocity", "method": {"name": "r²SCAN", "program": "The DFT code and BoltzTraP2 26.3.1", "known_error": "In our tests on 28 metals, its plasma frequencies missed the measured ones by 13% in the median and were mostly too high, most of all in the magnets Fe and FeSn, at 1.7 and 2.6 times the measured."}, "notes": ["BoltzTraP2 interpolated the bands from 428 irreducible k-points. The sums over the Fermi surface are at 300 K, without spin–orbit coupling. The plasma frequency is Drude's, unscreened. All electrons are taken to have one mean free path λ, which isn't calculated. Correlations that make electrons heavier are left out.", "These are the figures of the magnetic order that is given, and can change much with that order.", "The remaining notes are on the crystal's structure and ground state.", "r²SCAN puts the magnetic metals Cr, Fe and Co too low in energy beside many of their compounds, so one that has been made can seem unstable, most of all where that element is among its competing phases.", "r²SCAN can give a metal moments that are too large, or that the real one lacks, and can choose the wrong order."], "values": {"plasma_frequency_eV": 3.73, "rms_fermi_velocity_1e5_m_per_s": 3.6, "resistivity_times_mean_free_path_1e-16_ohm_m2": 13.6, "lowest_plasma_frequency_eV": 3.41, "highest_plasma_frequency_eV": 4.24, "resistivity_times_mean_free_path_along_best_axis_1e-16_ohm_m2": 10.6, "resistivity_times_mean_free_path_along_worst_axis_1e-16_ohm_m2": 16.3, "spin_polarisation_of_current_percent": -3}, "structure": {"cell": {"a": 4.718, "b": 4.998, "c": 6.788}, "sites": [["Ti", "4e", 0, 0.25, 0.6243], ["Cr", "4c", 0.25, 0.25, 0.25], ["Mn", "4a", 0, 0, 0]], "relaxed_in": "r²SCAN", "starting_structure": "a calculated one from the Alexandria database"}, "ground_state": {"method": "r²SCAN", "program": "dft", "energy_above_hull_meV_per_atom": 68, "magnetic_order": "ferrimagnetic"}, "notes_on_the_results": {"notes": ["The plasma frequency is 4.24 eV along a, 3.48 along c and 3.41 along b, with a root mean square of 3.73.", "The resistivity times λ is 10.6 × 10⁻¹⁶ Ω m² along a, 15.3 along b and 16.3 along c, with a harmonic mean of 13.6.", "The mean plasma frequency is 2.60 eV for the majority spin and 2.68 eV for the minority spin, which add in squares. In these sums the two spins have 0.31 and 0.24 states per eV and atom, with root-mean-square velocities of 3.33 and 3.93 × 10⁵ m/s. With one relaxation time, the current's spin polarisation is 3%, in favour of the minority spin."]}, "run_times": {"this_property": ["r²SCAN single point with band energies, 3 runs (6 atoms, 1,152 k-points, spin-polarised): from 15 s (bands at 171 k-points) to 20 s (bands at 428 k-points) on 16 vCPUs (AMD EPYC), summing to 53 s.", "BoltzTraP2, band interpolation and Boltzmann transport, 2 runs (6 atoms, 12 bands): 6 s (171 irreducible k-points) and 8 s (428 irreducible k-points) on 4 vCPUs (AMD EPYC).", "Together these used 15 vCPU-minutes."]}}